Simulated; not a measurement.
{"fragment": "Mo(NH)(PF3)2", "formula": "MoP2HNF6", "face": "β-Mo₂N(001)", "about": "Part of a network of reactions for the thermal atomic layer deposition of Mo2N on itself. The slab was cut from the crystal at rev-vdW-DF2's lattice (a = 4.244, c = 7.987 Å), and is 10.3 Å thick, with its lowest 67% of atoms held and Mo and N outermost. In rev-vdW-DF2 it had the lowest surface energy of 12 endings with the film's own formula, of 8 low-index faces that aren't polar, each in its smallest cell. In rev-vdW-DF2's tests of this slab with Cl, CO and an adatom, a finer k-mesh than the energies' moved an energy of adsorption by up to 0.03 eV (1.3%), a wider cell (where the site was the same) by 0.01 eV (0.4%), and more held layers by 0.01 eV (0.6%), where the percentages are of those energies' mean size. In rev-vdW-DF2 3.5% of the bulk crystal's phonon modes are imaginary, down to 125i cm⁻¹, so it may distort, though this slab didn't. By that functional's static energies this ending would take up more N wherever the film is stable, so a lone fragment here binds to a face that would probably be partly covered. Vibrations are taken on a rigid slab, so by the reduced mass the stretch of a bond to one of its N, other than H's, can be a quarter or more too low. The film is taken to be this form of the crystal, though it may grow in another, or be amorphous.", "method": "Plane-wave PAW DFT. rev-vdW-DF2 made the structures and vibrations, from starts that learned potentials proposed, and r²SCAN+rVV10, optB88-vdW and RPBE are single points on those structures. optB88-vdW is close kin to rev-vdW-DF2, so their agreement shows little, and RPBE has no dispersion, so it binds large fragments too weakly. A star marks what is adsorbed. Each fragment is alone in its cell on a clean face, where a film that grows is crowded and rough. Energies are electronic, with no zero-point energy unless they say so. The slab is Mo108N54, with its lowest 108 atoms held, in a cell of 1.62 nm² by 27.5 Å, with a dipole correction. Its k-mesh is 2×2 shifted for structures and 2×2 shifted for energies, which are extrapolated from a Gaussian smearing of 0.2 eV. Each energy had a search for lower electronic states. rev-vdW-DF2's also tested for a magnet, and the other methods have spin only where it found one. Free molecules and solids were relaxed in rev-vdW-DF2 too, in cells and meshes of their own, and each method has one cutoff for them and the slab. Atoms count as bonded within 1.22 times the sum of their covalent radii plus 0.1 Å, and hollows of different stacking aren't told apart. Wavenumbers are with the slab held still, so by the reduced mass the stretch of a bond to one of its atoms is too low, by up to about half where that atom is much the lighter.", "search": "The learned potential PET-MAD relaxed 112 starts, which were made by docking it at random sites. It then tried 96 changes to the lowest. Another learned potential relaxed 144 more starts. DFT relaxed 5 of the proposed structures.", "known_errors": ["Against 9 binding energies of H, O and small molecules on Ru, Rh and Ir, derived from measurements, the mean absolute error was 0.33 eV (29% of the mean size) in rev-vdW-DF2, 0.49 (43%) in r²SCAN+rVV10, 0.33 (29%) in optB88-vdW and 0.29 (25%) in RPBE. In rev-vdW-DF2, all of them were too strong. RPBE's error is mostly that of NH₃ and two alkanes, which it binds too weakly or not at all. In rev-vdW-DF2, 7 differences between them of over 0.2 eV (0.61 on average) were 25% off, and 100% had the right sign. So rev-vdW-DF2 missed our pass mark (0.2 eV and 25%, with differences under 50% off and 85% right in sign). Trends between faces are barely tested. No measured case had a halogen, a precursor or a large ligand, or was on Mo or a compound.", "In all 26 whole reactions that were checked against tabulated enthalpies (of metal halides, carbonyls and RuO₄), all four methods put the way from the gaseous precursor to the film too far uphill, by a mean 1.6 to 1.9 eV a molecule (47% to 57% of the mean size). Their spread doesn't show this error, and how it's shared among the steps is unknown.", "A random 75 early fragments were searched again, about three times as hard and from another seed. In rev-vdW-DF2 that found a state over 0.1 eV lower (3% of a mean formation energy) in 6 of them, by at most 0.8 eV. The larger ones among them had had about 50 to 65 starts on PET-MAD, where later ones have 112."], "first_starts_that_became_something_else_on_PET-MAD": {"Mo(PF2)(NH)(PF3)* + F*": 21, "Mo(PF2)(NH)F(PF3)*": 8, "Mo(NH)(PF)F(PF3)* + F*": 5, "Mo(NH)PF2(PF3)* + F*": 2, "others": 24}, "formation_energy_eV": {"reaction": "Mo(solid) + 6 HF(g) + 2 PH3(g) + NH3(g) → Mo(NH)(PF3)2* + 7 H2(g)", "rev-vdW-DF2": -5.2, "r²SCAN+rVV10": -5.91, "optB88-vdW": -5.65, "RPBE": -2.57, "range": "3.34 eV, 69% of their mean size (0.71 eV without RPBE)", "signs": "agree"}, "in_rev-vdW-DF2": {"bonded": "Mo to 4 Mo and 1 N; P to 1 Mo; F to 1 Mo (×2); N to 2 Mo", "bonds_to_the_slab_Å": {"Mo1–N(s)": [2.1], "Mo1–Mo(s)": [2.66, 2.69, 3.11, 3.12], "P7–Mo(s)": [3.08], "F8–Mo(s)": [2.29], "F9–Mo(s)": [2.23], "N10–Mo(s)": [2.16, 2.18]}, "own_bonds_Å": {"Mo1–P3": 2.38, "F2–P3": 1.58, "P3–F4": 1.59, "P3–F5": 1.58, "Mo1–P7": 2.29, "F6–P7": 1.6, "P7–F8": 1.74, "P7–F9": 1.77, "Mo1–N10": 2.08}, "bader_charge_e": -1.17, "bader_charges_e": {"Mo1": 0.69, "F2": -0.79, "P3": 2.22, "F4": -0.8, "F5": -0.79, "F6": -0.79, "P7": 1.53, "F8": -0.78, "F9": -0.77, "N10": -1.26}, "work_function_eV": {"clean": 4.16, "with_it": 4.7}, "d_band_centre_of_the_bonded_atoms_when_clean_eV": -0.31, "largest_move_of_a_slab_atom_Å": 0.43, "wavenumbers_cm-1": "15 45 53 82 115 124 137 143 165 193 194 207 236 266 305 315 330 343 343 358 410 418 454 476 508 569 749 777 782 817 827 851 3394", "poses_and_their_eV_above_it_on_the_structures_mesh": [["Mo to 4 Mo and 1 N; P to 1 Mo; F to 1 Mo (×2); N to 2 Mo", 0.0], ["Mo to 4 Mo and 1 N; F to 1 Mo; P to 1 Mo; N to 2 Mo", 0.15]], "structure_Å": "Mo1 0.00 0.00 1.62; F2 -1.04 0.72 4.87; P3 0.17 0.23 3.98; F4 1.23 1.31 4.46; F5 0.63 -0.95 4.92; F6 -1.89 -1.85 3.74; P7 -1.58 -1.56 2.19; F8 -3.29 -1.66 1.88; F9 -1.63 -3.31 1.91; N10 1.44 1.48 1.38; H11 1.90 2.02 2.12; Mo(s) 0.43 2.41 -0.29; Mo(s) 0.33 -1.81 -0.35; N(s) 0.33 0.31 -0.43; Mo(s) 2.52 0.40 -0.17; Mo(s) -1.92 0.36 -0.19; Mo(s) -3.89 -1.78 -0.32; Mo(s) -1.77 -3.86 -0.24"}, "doubts": ["Some of these results are doubtful; see the notes after them."], "notes_on_the_results": {"doubts": ["In DFT 1 of its 5 starts didn't stay whole, and the lowest of those became Mo(NH)(PF)(PF3)* + 2 F*, so this minimum may be a high and short-lived one, whose energy is no guide to how strongly the face binds it."]}, "run_times": ["a search for a fragment's poses with the learned potential PET-MAD (173 atoms): 3,039 s on 16 vCPUs (AMD EPYC).", "relaxations with a learned potential, and not DFT (173 atoms): 41 s on one shared H100.", "rev-vdW-DF2 relaxation of a slab, 6 runs (162 to 173 atoms): 446 to 3,280 s each on 16 vCPUs (AMD EPYC, Intel Xeon).", "rev-vdW-DF2 single point on a slab, with a search for lower electronic states, 3 runs (162 to 173 atoms): 73 to 1,996 s each on 16 vCPUs (AMD EPYC, Intel Xeon).", "r²SCAN+rVV10 single point on a slab, with a search for lower electronic states, 2 runs (162 to 173 atoms): 229 to 584 s each on 16 vCPUs (AMD EPYC).", "optB88-vdW single point on a slab, with a search for lower electronic states, 2 runs (162 to 173 atoms): 88 to 179 s each on 16 vCPUs (Intel Xeon).", "RPBE single point on a slab, with a search for lower electronic states, 2 runs (162 to 173 atoms): 68 to 584 s each on 16 vCPUs (AMD EPYC, Intel Xeon).", "rev-vdW-DF2 force constants of an adsorbate by finite differences in the DFT code, 2 runs (173 atoms): 2,270 to 2,665 s each on 16 vCPUs (AMD EPYC, Intel Xeon)."]}